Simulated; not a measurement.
{"formula": "SrSnWO6", "space_group": "P-31c", "property": "spin–orbit splittings at the band edges", "method": {"name": "r²SCAN with spin–orbit coupling", "program": "dft", "known_error": "In our tests on 11 semiconductors with no atom heavier than tellurium, r²SCAN's split-off energies were typically 5% under the measured ones (in Carrier and Wei, arXiv:cond-mat/0403409), while its gaps are usually too narrow, and its spin splittings have had only one test against measurement (Sakano et al., arXiv:1205.3005)."}, "notes": ["The bands, and so the gap, were made self-consistent with spin–orbit coupling, with no atom moved.", "The crystal has an inversion, which with time reversal keeps every level twofold, so no band's spins are split.", "Coordinates of k are in the reciprocal axes of the conventional cell.", "The remaining notes are on the crystal's structure and ground state.", "In a wide-gap oxide of Ti, V, Nb, Ta, Mo or W, the gap in r²SCAN is typically 0 to 15% below the measured edge of absorption, by our tests."], "values": {"r²SCAN_gap_without_the_coupling_eV": 3.09, "r²SCAN_gap_with_the_coupling_eV": 3.06, "valence_top_at": "near k = (0.64, −0.32, 0.47)", "conduction_bottom_at": "Γ", "valence_spin_splitting_meV": 0, "valence_spin_splitting_coefficient_α_eV_Å": 0, "conduction_spin_splitting_meV": 0, "conduction_spin_splitting_coefficient_α_eV_Å": 0}, "structure": {"cell": {"a": 5.341, "c": 10.559}, "sites": [["Sr", "2b", 0, 0, 0], ["Sn", "2c", "1/3", "2/3", 0.25], ["W", "2d", "2/3", "1/3", 0.25], ["O", "12i", 0.0185, 0.3915, 0.6463]], "relaxed_in": "r²SCAN", "starting_structure": "a calculated one from the Alexandria database"}, "ground_state": {"method": "r²SCAN", "program": "dft", "energy_above_hull_meV_per_atom": 128, "magnetic_order": "none"}, "notes_on_the_results": {"notes": ["Without the coupling, neither edge is a threefold level that lies clear of the other bands, so no split-off energy is given."]}, "run_times": {"this_property": ["r²SCAN+SOC single point with band energies (18 atoms, 48 k-points, with a search for the band edges over many further k-points): 14 s on 16 vCPUs (AMD EPYC)."]}}